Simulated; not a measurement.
{"formula": "Y2Sc3Ni2", "space_group": "C2/m", "property": "relaxed structure and formation energy", "method": {"name": "r²SCAN", "program": "dft", "known_error": "On alloys and other crystals with few anions or none in our tests, it missed measured formation enthalpies by 0.05 eV per atom and volumes by 1.5% on average. Its competing phases and elements may have used any of our builds. Put on one zero, their energies agreed within 0.13 meV per atom in nine of ten, but about one magnetic run in fifty ended in another state."}, "notes": ["A learned potential took the relaxation's first steps, and DFT finished it. No distortion of lower symmetry was looked for, except any that an order of spins or orbitals brings, so the crystal may be unstable against one.", "The hull is built from a list of measured and predicted phases of these elements, in the same method. Most of those were relaxed by a learned potential and then loosely by DFT, which in a few left the potential's cell as it was.", "In our tests the cohesive energies of 22 transition metals missed by 0.4 eV per atom on average, and a compound carries its elements' errors in proportion.", "The states at the Fermi level are averaged over about 0.1 eV.", "A label such as Sc1 counts that element's sites, in the structure's order.", "The formation energy is relative to hcp Y (ferromagnetic in r²SCAN, unlike the real metal; the moments lower that metal by about 40 meV per Y atom), hcp Sc (ferromagnetic in r²SCAN, unlike the real metal; the moments lower that metal by about 40 meV per Sc atom) and ferromagnetic fcc Ni."], "structure": {"cell": {"a": 10.938, "b": 4.532, "c": 6.885, "beta": 115.54}, "sites": [["Y", "4i", 0.3604, 0, 0.1898], ["Sc", "2a", 0, 0, 0], ["Sc", "4i", 0.1469, 0, 0.4692], ["Ni", "4i", 0.377, 0, 0.782]], "relaxed_in": "r²SCAN", "before_relaxation": {"source": "a calculated one from the Alexandria database", "space_group": "C2/m", "cell": {"a": 10.782, "b": 4.445, "c": 7.178, "beta": 115.67}, "sites": [["Y", "4i", 0.3601, 0, 0.1978], ["Sc", "2a", 0, 0, 0], ["Sc", "4i", 0.1419, 0, 0.4584], ["Ni", "4i", 0.3689, 0, 0.789]]}}, "values": {"formation_energy_eV_per_atom": -0.196, "energy_above_hull_meV_per_atom": 81, "cohesive_energy_eV_per_atom": 4.43, "band_gap_eV": 0.0, "states_at_fermi_level_per_eV_per_atom": 1.2, "unenhanced_sommerfeld_coefficient_mJ_per_K2_per_mol_of_atoms": 2.84, "density_g_per_cm3": 4.64, "volume_Å3_per_atom": 22.0, "magnetic_order": "none", "dimensions_of_bonding": 3, "is_polar": false, "nearest_neighbours_Å": {"Sc–Ni": 2.51, "Y–Ni": 2.79}, "neighbours": {"Y": "4 Ni (1 at 2.79, 1 at 2.89 and 2 at 3.51 Å, the nearest two 65° apart), 8 Sc at 3.29 to 3.67 Å and 2 Y at 3.51 Å", "Sc1": "4 Ni at 2.73 Å, 2 Sc at 2.92 Å and 6 Y (4 at 3.30 and 2 at 3.58 Å)", "Sc2": "3 Ni (1 at 2.51 and 2 at 2.79 Å), 4 Sc (1 at 2.92, 2 at 3.10 and 1 at 3.42 Å) and 5 Y (2 at 3.29, 1 at 3.61 and 2 at 3.67 Å)", "Ni": "5 Sc (1 at 2.51, 2 at 2.73 and 2 at 2.79 Å), 4 Y (1 at 2.79, 1 at 2.89 and 2 at 3.51 Å) and 1 Ni at 3.05 Å"}, "lowest_mixture_of_other_formulas": [{"formula": "Sc2Ni", "space_group": "Pnma", "share_of_atoms": 0.429, "formation_energy_eV_per_atom": -0.337, "structure_is_by_analogy": true}, {"formula": "ScNi", "space_group": "Pm-3m", "share_of_atoms": 0.286, "formation_energy_eV_per_atom": -0.466, "structure_is_from": "the Materials Project"}, {"formula": "Y", "share_of_atoms": 0.286}], "energy_above_that_mixture_meV_per_atom": 81}, "notes_on_the_results": {"notes": ["Another structure of this formula, one from Alexandria in space group C2/m too but with its atoms arranged differently, lies 42 meV per atom below the crystal. That structure has a formation energy of −0.239 eV per atom and 22.2 Å³ per atom, and is listed with 7 atoms in its primitive cell. On its own mesh of k-points, that structure's gap is zero in r²SCAN.", "No lower state came from starting with parallel or opposed spins. The first, coarse run had moments, which died in the relaxation."]}, "run_times": {"relaxation_and_ground_state": ["The learned potential PET-OMat, first guess at the structure, which DFT may not use (7 atoms): 7 s on 4 vCPUs (Intel Xeon).", "r²SCAN single point, 2 runs (7 atoms): 22 s (288 k-points, light settings) and 29 s (60 k-points, spin-polarised) on 4 vCPUs (Intel Xeon).", "r²SCAN single point, 18 runs: from 9 s to 29 s (both of those: 7 atoms, 288 k-points, spin-polarised, light settings) on 16 vCPUs, summing to 5.8 min.", "r²SCAN relaxation, 2 runs (7 atoms, 288 k-points, spin-polarised, 6 steps): 50 to 55 s each on 16 vCPUs (Intel Xeon).", "r²SCAN single point with band energies (7 atoms, 288 k-points, bands at 424 k-points): 15 s on 16 vCPUs (Intel Xeon).", "Together these used 2.1 vCPU-hours."]}}